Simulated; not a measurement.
{"material": "amorphous Ti₆₃Hf₂₇Mg₁₀ oxide", "family": "amorphous high-κ oxides", "design": {"base": "Ti", "second": "Mg", "second_percent": 10, "third": "Hf", "third_percent": 27, "fourth": null, "fourth_percent": 0, "nitrogen": 0}, "nominal_atomic_percent": {"Hf": 9.31, "Mg": 3.45, "O": 65.52, "Ti": 21.72}, "method": "One cell of this glass, which learned potentials quenched from the melt and DFT then relaxed. One cell's values scatter about the glass's. Springs kept the hot anions from pairing. So fast a quench leaves more disorder than a real glass has, and the composition may really crystallise or unmix. VASP then calculated the cells in r²SCAN+rVV10 at one k-point, without spin. A cell counts as relaxed if no force is over 0.15 eV/Å. A learned potential proposes how the ions follow a strain or a field, and directions in which it slides are pinned. That can leave one cell's modulus a fifth too high. The moduli are Voigt's averages, an upper bound. Neighbours are counted within 1.32 times the cation's usual distance to its three nearest anions, and their means are over the cations. The mean bond length averages each kind of bond's median. The formation energy is from the elements' crystals and molecules, whose runs had their own cutoff and k-meshes, with no correction. The electrons' responses are plain r²SCAN's. The spectrum is of independent electrons on a finer mesh, with the empty bands raised by HSE06's shift. Tauc's line is fitted where α is 30,000 to 200,000 per cm, and no gap is given where it ends well below the cells' lowest transitions. The index is at 633 nm, from ε∞ in a finite field, with that spectrum's dispersion.", "check_against_measurements": {"summary": "Against measurements on dense films and bulk glasses of oxides and oxynitrides, this method's mean error, and its root-mean-square error in a change, were: density 1% low and 5% (45 cases); Young's modulus 18% low and 21% (29 cases); index 1% high and 3% (34 cases); dielectric constant κ 3% low and 37% (76 cases); Tauc gap 13% low and 23% (31 cases, and 1 with no value). Over amorphous materials of all sorts, they were 1% high and 2% for 50 bond lengths, and 1% high and 13% for 53 coordination numbers. No formation energy or thermal conductivity was compared.", "properties": {"density": {"bar": "met", "least_change_taken_as_resolved": "12%"}, "Young's modulus": {"bar": "missed, with an error in a change of 21% (23% among films), against a bar of 11% and 64% for predicting no change", "least_change_taken_as_resolved": "26%"}, "refractive index": {"bar": "missed, with an error in a change of 4.1% among films, against a bar of 3.5% and 19% for predicting no change", "least_change_taken_as_resolved": "7%"}, "dielectric constant κ": {"bar": "missed, with an error in a change of 37% (45% among films), against a bar of 15% and 90% for predicting no change", "least_change_taken_as_resolved": "57%"}, "Tauc gap": {"bar": "missed, with an error in a change of 23%, against a bar of 9% and 39% for predicting no change", "least_change_taken_as_resolved": "26%"}, "mean bond length": {"bar": "missed, with an error in a change of 2.7% among films, against a bar of 2% and 22% for predicting no change", "least_change_taken_as_resolved": "4%"}, "mean coordination number": {"bar": "missed, with an error in a change of 13% (15% among films), against a bar of 10% and 69% for predicting no change", "least_change_taken_as_resolved": "17%"}}}, "atoms_in_the_cell": {"Hf": 10, "Mg": 3, "O": 67, "Ti": 22}, "density_g_per_cm3": 5.778, "youngs_modulus_gpa": 134.842, "mean_coordination": 5.914, "mean_bond_length_angstrom": 2.017, "formation_energy_ev_per_atom": -3.406, "bulk_modulus_gpa": 128.358, "shear_modulus_gpa": 50.887, "failures": [], "structure_from_the_learned_potential": {"cubic_cell_side_angstrom": 10.467, "positions_angstrom": {"Hf": [[0.392, 10.311, 4.54], [8.671, 1.194, 2.224], [5.521, 10.311, 8.155], [3.326, 10.382, 5.697], [7.473, 2.472, 9.767], [1.808, 6.898, 9.726], [5.524, 0.423, 0.925], [10.409, 1.971, 7.283], [4.295, 5.028, 4.852], [4.261, 4.851, 8.638]], "Mg": [[5.363, 7.622, 5.742], [8.392, 8.419, 6.735], [2.686, 0.994, 2.45]], "O": [[9.196, 5.26, 1.171], [6.401, 9.813, 2.383], [1.812, 7.938, 7.75], [1.935, 5.341, 0.894], [4.711, 7.471, 1.566], [3.623, 6.572, 6.112], [2.498, 4.022, 4.883], [0.243, 3.348, 5.622], [1.082, 0.118, 6.621], [7.627, 7.115, 2.499], [4.579, 4.538, 2.741], [3.916, 3.985, 6.778], [7.684, 0.19, 0.218], [6.704, 1.48, 6.657], [3.749, 9.924, 1.541], [9.286, 8.326, 0.588], [8.127, 3.815, 6.274], [7.203, 1.153, 3.905], [10.389, 7.415, 2.758], [2.32, 3.089, 2.49], [10.199, 0.181, 1.003], [9.329, 1.051, 5.716], [7.077, 8.699, 5.036], [6.831, 2.158, 1.442], [1.848, 2.6, 7.501], [4.904, 0.895, 4.976], [5.587, 3.304, 4.774], [4.58, 1.75, 2.238], [0.826, 3.457, 10.144], [9.79, 8.506, 5.318], [8.503, 6.318, 7.101], [0.349, 4.594, 3.145], [5.995, 5.598, 6.113], [1.965, 8.878, 5.126], [6.98, 4.541, 2.621], [0.793, 5.906, 6.008], [9.195, 9.721, 3.175], [0.655, 0.795, 8.912], [9.187, 2.475, 0.672], [2.276, 5.265, 8.323], [5.966, 3.549, 8.045], [7.304, 9.539, 7.981], [5.843, 6.189, 8.557], [10.347, 6.292, 9.563], [4.005, 3.747, 10.25], [4.586, 9.122, 6.828], [5.183, 9.276, 9.872], [7.347, 7.794, 9.812], [8.04, 4.403, 9.338], [1.237, 8.916, 10.007], [8.627, 3.031, 3.639], [1.972, 7.656, 1.356], [6.422, 6.007, 0.573], [5.332, 6.646, 4.017], [8.826, 1.828, 8.539], [0.033, 1.524, 3.261], [3.806, 6.692, 9.685], [5.71, 1.371, 9.553], [2.142, 1.144, 4.49], [4.036, 1.15, 7.295], [2.595, 6.56, 3.688], [2.122, 1.568, 0.602], [9.639, 8.984, 8.244], [1.496, 9.697, 2.785], [10.27, 4.175, 7.826], [8.886, 5.88, 4.464], [4.31, 9.142, 4.095]], "Ti": [[8.322, 9.306, 9.638], [2.001, 7.28, 5.977], [5.734, 3.027, 2.869], [1.838, 4.158, 6.769], [6.087, 10.033, 4.124], [0.463, 8.932, 1.427], [8.83, 4.715, 3.016], [1.176, 3.019, 3.923], [9.532, 5.143, 6.149], [5.108, 2.39, 6.456], [5.798, 6.039, 2.419], [1.34, 6.121, 2.528], [6.992, 5.11, 7.483], [7.923, 2.15, 5.357], [0.849, 9.5, 8.239], [2.468, 3.525, 0.698], [0.416, 1.6, 0.034], [3.433, 8.48, 2.495], [5.438, 7.371, 10.14], [8.885, 8.01, 3.82], [9.869, 4.596, 9.635], [8.211, 6.766, 0.791]]}}, "structure_relaxed_by_dft": {"cubic_cell_side_angstrom": 10.461, "positions_angstrom": {"Hf": [[0.4, 10.264, 4.573], [8.647, 1.116, 2.303], [5.594, 10.418, 8.091], [3.356, 10.38, 5.667], [7.554, 2.441, 9.926], [1.804, 6.87, 9.751], [5.499, 0.419, 0.907], [0.028, 1.933, 7.328], [4.216, 5.093, 4.787], [4.232, 4.889, 8.605]], "Mg": [[5.38, 7.606, 5.74], [8.435, 8.418, 6.779], [2.648, 0.987, 2.412]], "O": [[9.163, 5.245, 1.166], [6.393, 9.846, 2.387], [1.838, 7.917, 7.758], [1.875, 5.319, 0.88], [4.739, 7.525, 1.512], [3.614, 6.606, 6.114], [2.453, 4.024, 4.849], [0.232, 3.295, 5.632], [1.147, 0.111, 6.617], [7.62, 7.114, 2.484], [4.517, 4.604, 2.654], [3.876, 4.046, 6.715], [7.692, 0.201, 0.26], [6.69, 1.521, 6.699], [3.73, 9.924, 1.538], [9.289, 8.309, 0.609], [8.104, 3.812, 6.296], [7.333, 1.006, 4.03], [10.396, 7.369, 2.776], [2.248, 3.088, 2.468], [10.169, 0.155, 1.0], [9.35, 0.997, 5.83], [7.115, 8.632, 5.034], [6.811, 2.119, 1.525], [1.896, 2.613, 7.499], [4.947, 0.894, 4.922], [5.462, 3.325, 4.691], [4.498, 1.798, 2.129], [0.764, 3.445, 10.114], [9.82, 8.46, 5.343], [8.504, 6.316, 7.097], [0.301, 4.565, 3.163], [5.984, 5.61, 6.041], [1.986, 8.864, 5.117], [6.93, 4.544, 2.596], [0.779, 5.882, 5.988], [9.22, 9.641, 3.187], [0.797, 0.762, 8.917], [9.17, 2.468, 0.828], [2.247, 5.283, 8.306], [5.882, 3.617, 7.946], [7.374, 9.609, 7.992], [5.831, 6.247, 8.491], [10.317, 6.309, 9.546], [3.937, 3.754, 10.19], [4.673, 9.169, 6.794], [5.208, 9.324, 9.81], [7.379, 7.821, 9.783], [8.011, 4.352, 9.334], [1.242, 8.874, 10.04], [8.565, 3.014, 3.69], [1.993, 7.621, 1.393], [6.414, 6.031, 0.53], [5.29, 6.687, 3.964], [9.034, 1.825, 8.766], [10.447, 1.472, 3.328], [3.803, 6.685, 9.687], [5.786, 1.427, 9.563], [2.162, 1.139, 4.462], [4.057, 1.204, 7.24], [2.598, 6.484, 3.713], [2.03, 1.57, 0.597], [9.692, 8.988, 8.27], [1.481, 9.69, 2.796], [10.275, 4.168, 7.79], [8.846, 5.857, 4.452], [4.303, 9.135, 4.091]], "Ti": [[8.372, 9.337, 9.654], [1.975, 7.28, 5.984], [5.619, 3.086, 2.805], [1.824, 4.174, 6.747], [6.096, 9.997, 4.14], [0.466, 8.902, 1.459], [8.791, 4.678, 3.002], [1.162, 2.976, 3.937], [9.508, 5.132, 6.143], [5.084, 2.474, 6.412], [5.792, 6.078, 2.37], [1.322, 6.069, 2.546], [6.955, 5.108, 7.424], [7.975, 2.105, 5.401], [0.922, 9.485, 8.269], [2.41, 3.49, 0.662], [0.315, 1.588, 0.009], [3.454, 8.457, 2.482], [5.458, 7.41, 10.056], [8.863, 7.949, 3.863], [9.846, 4.609, 9.569], [8.21, 6.765, 0.772]]}}, "run_times": ["melt and quench on the learned potential PET-MAD-S 1.6 (with VASP's single points, to correct its pressure), 6 runs (98 to 102 atoms): 6,220 to 6,700 s each on 4 vCPUs (AMD EPYC).", "r²SCAN+rVV10 relaxation in VASP, 6 runs (98 to 102 atoms): 488 to 1,213 s each on 16 vCPUs (AMD EPYC, Intel Xeon).", "r²SCAN response to a field in VASP, 4 runs (98 to 102 atoms): 767 to 2,042 s each on 16 vCPUs (AMD EPYC, Intel Xeon).", "r²SCAN+rVV10 force constants in VASP, 4 runs (98 to 102 atoms): 371 to 873 s each on 16 vCPUs (AMD EPYC).", "r²SCAN+rVV10 elastic constants in VASP, 6 runs (98 to 102 atoms): 841 to 1,990 s each on 16 vCPUs (AMD EPYC, Intel Xeon).", "HSE06 levels in VASP, 4 runs (98 to 102 atoms): 160 to 330 s each on 16 vCPUs (AMD EPYC, Intel Xeon).", "r²SCAN optical spectrum in VASP, 4 runs (98 to 102 atoms): 451 to 709 s each on 16 vCPUs (AMD EPYC, Intel Xeon)."]}